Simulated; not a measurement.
{"material": "F-43m BN(100) on Cmcm CsCuO(100)", "family": "junctions of semiconductors and insulators", "design": {"substrate": "CsCuO", "film": "BN F-43m", "fit": 1}, "method": "One abrupt interface between two stoichiometric slabs in vacuum, at 0 K, with the film strained to the substrate. Indices are on the axes of each space group's standard setting. Each crystal was relaxed beforehand in r²SCAN+rVV10 in VASP. The learned potential PET-MAD ranked its faces and endings, and with D3 chose the arrangement, and but for magnetic metals and some other magnets set the film's thinning and inner displacements and each slab's far face, which DFT holds as they are. r²SCAN+rVV10 in our DFT code (PAW, 480 eV, dipole correction) relaxed up to 6 Å on each side of the interface, and the same atoms of each slab alone, for up to three pairs of endings. The values are those of the pair with the highest work of separation less the cost of its two cuts, which is the potential's less what the bare slabs gain in DFT. Band edges are those of the unstrained bulk crystals in HSE06, plus any spin–orbit shift from r²SCAN in VASP, lined up by the atoms' potentials in each slab's middle, and followed to the interface along any field there.", "check_against_measurements": {"summary": "The valence offsets were compared with published measurements on 103 pairs, whatever face was measured, and the conduction offsets on 40, many of them derived from measured gaps. They were 0.91 and 0.93 eV off (root mean square). Half of the valence offsets were within 0.38 eV, but 19 missed by over 1 eV, and the worst by 3.9 eV. Sorted afterwards, those with a face that is said to be made neutral by a partly filled plane, or with a warning of a field, did no better than predicting no change, and those with a gap of over 6 eV were about 1.2 eV off. The work and the dipole are unchecked. About a fifth of the library was added after this comparison: most of its magnets, ordered alloys and semimetals, every crystal of over 24 atoms, and those with Pr, Nd or a noble gas.", "properties": {"valence offset": {"bar": "missed, with a mean error in a change of 0.92 eV, against a bar of 0.35 and 1.76 for predicting no change", "least_change_taken_as_resolved": "0.95 eV"}, "conduction offset": {"bar": "missed, with a mean error in a change of 0.70 eV, against a bar of 0.35 and 1.42 for predicting no change", "least_change_taken_as_resolved": "0.95 eV"}}}, "known_limit": "Our DFT code often warns that a k-mesh, which is shifted off Γ, lacks the crystal's symmetry. For 107 bulk crystals with that warning, the HSE06 gaps were within 0.1 eV of VASP's. Its effect on the slabs is untested.", "warnings": ["Nothing tests how far the two crystals would react in time, or whether this interface could be grown. Other faces, endings or oxygen contents can give very different values."], "caution": "Some of these results are doubtful; see the notes after them.", "substrate": {"formula": "CsCuO", "space_group": "Cmcm", "lattice_lengths_A": [6.007, 10.218, 4.916], "face": "(100)", "cells_in_the_ending": 1, "outer_planes_before_relaxing": "Cs₂Cu₂O₂, Cs₂Cu₂O₂ at 3.0 Å", "on_the_relaxed_bare_face": "each element's outermost atom lies at a depth of 0.0 Å for Cs, 0.1 Å for Cu and 0.1 Å for O", "hse06_gap_eV": 2.19, "r2scan_rvv10_gap_without_spin_orbit_coupling_eV": 1.18, "spin_orbit_coupling_included": true, "bare_ionisation_energy_eV": 3.31, "bare_electron_affinity_eV": 1.12}, "film": {"formula": "BN", "space_group": "F-43m", "lattice_lengths_A": [3.611, 3.611, 3.611], "face": "(100)", "cells_in_the_ending": 2, "outer_planes_before_relaxing": "B, N₂ at 0.9 Å, B₂ at 1.8 Å, N₂ at 2.7 Å", "on_the_relaxed_bare_face": "each element's outermost atom lies at a depth of 0.0 Å for B and 0.4 Å for N", "note": "The lattice lengths are the unstrained crystal's, and the bare levels the strained film's.", "hse06_gap_eV": 5.79, "r2scan_rvv10_gap_without_spin_orbit_coupling_eV": 4.96, "spin_orbit_coupling_included": false, "bare_ionisation_energy_eV": 6.07, "bare_electron_affinity_eV": 0.28}, "fit": "8 cells of BN(100) on 1 of CsCuO(100), with [011] along [001], in 50.2 Å² and 176 atoms; the film is strained by +0.1% and −3.7% in the plane and +0.9% along its normal", "values": {"valence_offset_eV": 0.33, "conduction_offset_eV": 3.93, "work_of_separation_J_per_m2": 1.36, "shortest_distance_across_A": 1.45, "interface_dipole_eV": 3.09, "alignment": "staggered (type II), with the lower conduction edge in CsCuO and the higher valence edge in BN"}, "standard_errors": {}, "definitions": {"valence_offset_eV": "The film's valence edge less the substrate's.", "conduction_offset_eV": "The film's conduction edge less the substrate's.", "work_of_separation_J_per_m2": "The energy to part the interface into two relaxed slabs, with the film still strained.", "shortest_distance_across_A": "The shortest distance between an atom of the substrate and one of the film.", "interface_dipole_eV": "How far joining raises the film's levels against the substrate's, from where a common vacuum level puts them."}, "search": ["the learned potential PET-MAD, with D3's dispersion, relaxed 32 placings of 2 pairs of endings, and has a work of separation of 1.71 J/m² for this one", "CsCuO ends, before relaxing and in one cell of its face, in Cs₂Cu₂O₂, Cs₂Cu₂O₂ at 3.0 Å", "BN(100) is made neutral by a partly filled outer plane, and ends, before relaxing and in 2 cells of its face, in B, N₂ at 0.9 Å, B₂ at 1.8 Å, N₂ at 2.7 Å"], "other_endings": ["in the same DFT with BN ending in N, B₂ at 0.9 Å, N₂ at 1.8 Å, B₂ at 2.7 Å, which ranks 0.42 J/m² behind: valence offset −3.68 eV, conduction offset −0.08 eV, dipole +3.23 eV and work of separation 0.75 J/m², with a bare ionisation energy of 10.22 eV for BN and N–Cs nearest across (its joined cell's furthest atom, of B, moved 0.27 Å; less sure, for a field in a slab, next to no gap in the joined cell and states deep in a bare slab's gap)"], "bonding": "shortest distance across 1.45 Å (B–O, the film's atom first); contacts within 1.17 times their covalent radii and 0.7 Å of both atoms' shortest: B–O 4.0 per nm² at 1.45 Å, N–Cu 4.0 per nm² at 2.27 Å, B–Cs 4.0 per nm² at 2.97 Å, N–Cs 15.9 per nm² at 3.06–3.50 Å", "structure": {"cell_A": [[4.916, 0.0, 0.0], [0.0, 10.218, 0.0], [0.0, 0.0, 50.4]], "symbols": "Cs Cs Cu Cu O O Cs Cs Cu Cu O O Cs Cs Cu Cu O O Cs Cs Cu Cu O O Cs Cs Cu Cu O O Cs Cs Cu Cu O O Cs Cs Cu Cu O O Cs Cs Cu Cu O O B N N B B N N B B N N B B N N B B N N B B N N B B N N B B N N B B N N B B N N B B N N B B N N B B N N B B N N B B N N B B N N B B N N B B N N B B N N B B N N B B N N B B N N B B N N B B N N B B N N B B N N B B N N B B N N B B N N B B N N B B N N B B N N B", "substrate_atoms": 48, "positions_from_the_learned_potential_A": [[3.69, 8.2, 6.72], [1.23, 2.04, 6.72], [4.91, 5.12, 6.86], [2.45, 5.12, 6.86], [3.68, 3.78, 6.87], [1.22, 6.46, 6.87], [3.69, 3.24, 9.8], [1.24, 6.99, 9.8], [4.92, 0.0, 9.65], [2.46, 0.01, 9.65], [3.68, 8.88, 9.65], [1.23, 1.34, 9.65], [3.69, 8.38, 12.75], [1.23, 1.84, 12.75], [0.0, 5.11, 12.75], [2.46, 5.11, 12.75], [3.69, 3.76, 12.75], [1.23, 6.45, 12.75], [3.69, 3.27, 15.76], [1.23, 6.95, 15.76], [0.0, 0.0, 15.76], [2.46, 0.0, 15.76], [3.69, 8.87, 15.76], [1.23, 1.34, 15.76], [3.69, 8.38, 18.76], [1.23, 1.84, 18.76], [0.0, 5.11, 18.76], [2.46, 5.11, 18.76], [3.69, 3.76, 18.76], [1.23, 6.45, 18.76], [3.69, 3.27, 21.76], [1.23, 6.95, 21.76], [0.0, 0.0, 21.76], [2.46, 0.0, 21.76], [3.69, 8.87, 21.76], [1.23, 1.34, 21.76], [3.74, 8.36, 24.72], [1.28, 1.84, 24.74], [0.03, 5.09, 24.69], [2.49, 5.12, 24.69], [3.7, 3.75, 24.73], [1.25, 6.45, 24.72], [3.42, 3.64, 27.71], [0.98, 6.61, 27.69], [0.72, 0.14, 28.19], [3.18, 10.1, 28.18], [4.52, 8.86, 28.43], [2.07, 1.38, 28.43], [2.56, 3.84, 43.68], [1.31, 3.84, 43.27], [3.81, 3.84, 43.28], [1.32, 2.57, 42.37], [3.78, 2.57, 42.37], [0.1, 2.58, 41.45], [0.1, 5.11, 41.45], [2.55, 3.85, 40.54], [0.1, 3.84, 40.54], [1.33, 3.84, 39.64], [3.78, 3.84, 39.64], [1.33, 2.57, 38.73], [3.78, 2.57, 38.73], [0.1, 2.57, 37.82], [0.1, 5.12, 37.82], [2.55, 3.84, 36.91], [0.1, 3.84, 36.91], [1.33, 3.84, 36.0], [3.78, 3.84, 36.0], [3.78, 5.12, 35.09], [3.78, 2.57, 35.09], [0.1, 2.57, 34.18], [0.1, 5.12, 34.18], [2.56, 3.84, 33.29], [0.1, 3.84, 33.28], [1.35, 3.85, 32.37], [3.78, 3.84, 32.36], [3.81, 5.11, 31.49], [3.74, 2.53, 31.45], [0.09, 2.54, 30.54], [0.13, 5.08, 30.54], [0.17, 3.8, 30.22], [2.56, 8.95, 43.68], [1.31, 8.95, 43.27], [3.81, 8.95, 43.28], [1.32, 7.68, 42.37], [3.78, 7.68, 42.37], [0.1, 7.68, 41.45], [0.1, 0.01, 41.45], [2.55, 8.95, 40.54], [0.1, 8.95, 40.54], [1.33, 8.95, 39.64], [3.78, 8.95, 39.64], [1.33, 7.68, 38.73], [3.78, 7.68, 38.73], [0.1, 7.68, 37.82], [0.1, 0.01, 37.82], [2.55, 8.95, 36.91], [0.1, 8.95, 36.91], [1.33, 8.95, 36.0], [3.78, 8.95, 36.0], [3.78, 0.01, 35.09], [3.78, 7.68, 35.09], [0.1, 7.68, 34.18], [0.1, 0.01, 34.18], [2.55, 8.96, 33.27], [0.09, 8.97, 33.27], [1.33, 8.96, 32.36], [3.76, 8.96, 32.36], [3.75, 0.03, 31.39], [3.82, 7.7, 31.46], [0.09, 7.69, 30.56], [0.06, 10.16, 30.53], [4.86, 8.91, 29.82], [0.1, 6.4, 43.68], [3.76, 6.4, 43.27], [1.35, 6.4, 43.28], [3.78, 5.12, 42.37], [1.33, 5.12, 42.37], [2.55, 5.13, 41.45], [2.55, 7.67, 41.45], [0.1, 6.4, 40.54], [2.56, 6.4, 40.54], [3.78, 6.4, 39.64], [1.33, 6.4, 39.64], [3.78, 5.12, 38.73], [1.33, 5.12, 38.73], [2.55, 5.12, 37.82], [2.55, 7.68, 37.82], [0.1, 6.4, 36.91], [2.55, 6.4, 36.91], [3.78, 6.4, 36.0], [1.33, 6.4, 36.0], [1.33, 7.68, 35.09], [1.33, 5.12, 35.09], [2.55, 5.12, 34.18], [2.55, 7.68, 34.18], [0.1, 6.4, 33.29], [2.56, 6.4, 33.28], [3.8, 6.4, 32.37], [1.32, 6.4, 32.37], [1.28, 7.71, 31.45], [1.35, 5.13, 31.49], [2.59, 5.17, 30.54], [2.54, 7.71, 30.54], [2.62, 6.45, 30.22], [0.1, 1.29, 43.68], [3.76, 1.29, 43.27], [1.35, 1.29, 43.28], [3.78, 0.01, 42.37], [1.33, 0.01, 42.37], [2.55, 0.02, 41.45], [2.55, 2.56, 41.45], [0.1, 1.29, 40.54], [2.56, 1.29, 40.54], [3.78, 1.29, 39.64], [1.33, 1.29, 39.64], [3.78, 0.01, 38.73], [1.33, 0.01, 38.73], [2.55, 0.01, 37.82], [2.55, 2.57, 37.82], [0.1, 1.29, 36.91], [2.55, 1.29, 36.91], [3.78, 1.29, 36.0], [1.33, 1.29, 36.0], [1.33, 2.57, 35.09], [1.33, 0.01, 35.09], [2.55, 0.01, 34.18], [2.55, 2.57, 34.18], [0.09, 1.29, 33.27], [2.55, 1.28, 33.27], [3.78, 1.28, 32.36], [1.3, 1.28, 32.36], [1.37, 2.54, 31.46], [1.29, 10.22, 31.39], [2.52, 0.09, 30.53], [2.55, 2.55, 30.56], [2.4, 1.33, 29.82]], "relaxed_positions_A": [[3.69, 8.2, 6.72], [1.23, 2.04, 6.72], [4.91, 5.12, 6.86], [2.45, 5.12, 6.86], [3.68, 3.78, 6.87], [1.22, 6.46, 6.87], [3.69, 3.24, 9.8], [1.24, 6.99, 9.8], [4.92, 0.0, 9.65], [2.46, 0.01, 9.65], [3.68, 8.88, 9.65], [1.23, 1.34, 9.65], [3.69, 8.38, 12.75], [1.23, 1.84, 12.75], [0.0, 5.11, 12.75], [2.46, 5.11, 12.75], [3.69, 3.76, 12.75], [1.23, 6.45, 12.75], [3.69, 3.27, 15.76], [1.23, 6.95, 15.76], [0.0, 0.0, 15.76], [2.46, 0.0, 15.76], [3.69, 8.87, 15.76], [1.23, 1.34, 15.76], [3.69, 8.38, 18.76], [1.23, 1.84, 18.76], [0.0, 5.11, 18.76], [2.46, 5.11, 18.76], [3.69, 3.76, 18.76], [1.23, 6.45, 18.76], [3.69, 3.27, 21.76], [1.23, 6.95, 21.76], [0.0, 0.0, 21.76], [2.46, 0.0, 21.76], [3.69, 8.87, 21.76], [1.23, 1.34, 21.76], [3.71, 8.39, 24.83], [1.26, 1.83, 24.84], [0.02, 5.1, 24.69], [2.48, 5.12, 24.69], [3.7, 3.77, 24.71], [1.25, 6.45, 24.71], [3.41, 3.63, 27.77], [0.96, 6.61, 27.76], [0.59, 0.21, 28.25], [3.05, 10.03, 28.25], [4.45, 8.84, 28.4], [1.99, 1.4, 28.4], [2.57, 3.84, 43.65], [1.32, 3.84, 43.24], [3.82, 3.84, 43.24], [1.34, 2.57, 42.33], [3.8, 2.57, 42.33], [0.11, 2.57, 41.41], [0.11, 5.11, 41.41], [2.57, 3.84, 40.51], [0.11, 3.84, 40.51], [1.34, 3.84, 39.6], [3.8, 3.84, 39.6], [1.34, 2.57, 38.7], [3.8, 2.57, 38.7], [0.11, 2.57, 37.78], [0.11, 5.12, 37.78], [2.57, 3.84, 36.87], [0.11, 3.84, 36.87], [1.34, 3.84, 35.96], [3.8, 3.84, 35.96], [3.8, 5.12, 35.05], [3.8, 2.57, 35.05], [0.11, 2.57, 34.14], [0.11, 5.12, 34.14], [2.57, 3.84, 33.25], [0.11, 3.84, 33.24], [1.36, 3.85, 32.33], [3.79, 3.84, 32.32], [3.83, 5.11, 31.44], [3.75, 2.54, 31.41], [0.1, 2.53, 30.5], [0.15, 5.09, 30.48], [0.21, 3.8, 30.19], [2.57, 8.95, 43.65], [1.32, 8.95, 43.24], [3.82, 8.95, 43.24], [1.34, 7.68, 42.33], [3.8, 7.68, 42.33], [0.11, 7.68, 41.41], [0.11, 0.0, 41.41], [2.57, 8.95, 40.51], [0.11, 8.95, 40.51], [1.34, 8.95, 39.6], [3.8, 8.95, 39.6], [1.34, 7.68, 38.7], [3.8, 7.68, 38.7], [0.11, 7.68, 37.78], [0.11, 0.01, 37.78], [2.57, 8.95, 36.87], [0.11, 8.95, 36.87], [1.34, 8.95, 35.96], [3.8, 8.95, 35.96], [3.8, 0.01, 35.05], [3.8, 7.68, 35.05], [0.11, 7.68, 34.14], [0.11, 0.01, 34.14], [2.56, 8.96, 33.23], [0.1, 8.96, 33.22], [1.34, 8.96, 32.32], [3.78, 8.96, 32.32], [3.76, 0.04, 31.35], [3.83, 7.7, 31.43], [0.1, 7.68, 30.51], [0.08, 10.14, 30.45], [4.84, 8.88, 29.79], [0.11, 6.4, 43.65], [3.78, 6.4, 43.24], [1.36, 6.4, 43.24], [3.8, 5.12, 42.33], [1.34, 5.12, 42.33], [2.57, 5.13, 41.41], [2.57, 7.67, 41.41], [0.11, 6.4, 40.51], [2.57, 6.4, 40.51], [3.8, 6.4, 39.6], [1.34, 6.4, 39.6], [3.8, 5.12, 38.7], [1.34, 5.12, 38.7], [2.57, 5.12, 37.78], [2.57, 7.68, 37.78], [0.11, 6.4, 36.87], [2.57, 6.4, 36.87], [3.8, 6.4, 35.96], [1.34, 6.4, 35.96], [1.34, 7.68, 35.05], [1.34, 5.12, 35.05], [2.57, 5.12, 34.14], [2.57, 7.68, 34.14], [0.12, 6.4, 33.25], [2.57, 6.4, 33.24], [3.82, 6.4, 32.33], [1.34, 6.4, 32.32], [1.29, 7.7, 31.41], [1.37, 5.13, 31.44], [2.61, 5.16, 30.48], [2.56, 7.71, 30.5], [2.67, 6.45, 30.19], [0.11, 1.29, 43.65], [3.78, 1.29, 43.24], [1.36, 1.29, 43.24], [3.8, 0.01, 42.33], [1.34, 0.01, 42.33], [2.57, 0.02, 41.41], [2.57, 2.56, 41.41], [0.11, 1.29, 40.51], [2.57, 1.29, 40.51], [3.8, 1.29, 39.6], [1.34, 1.29, 39.6], [3.8, 0.01, 38.7], [1.34, 0.01, 38.7], [2.57, 0.01, 37.78], [2.57, 2.57, 37.78], [0.11, 1.29, 36.87], [2.57, 1.29, 36.87], [3.8, 1.29, 35.96], [1.34, 1.29, 35.96], [1.34, 2.57, 35.05], [1.34, 0.01, 35.05], [2.57, 0.01, 34.14], [2.57, 2.57, 34.14], [0.1, 1.28, 33.23], [2.56, 1.28, 33.22], [3.8, 1.28, 32.32], [1.32, 1.28, 32.32], [1.37, 2.54, 31.43], [1.31, 10.21, 31.35], [2.54, 0.1, 30.45], [2.56, 2.57, 30.51], [2.38, 1.36, 29.79]], "largest_force_eV_per_A": 0.061}, "notes_on_the_results": {"warnings": ["The slab of BN carries a field, by which its levels are put 0.21 eV lower at the interface than in its middle. The values are less sure for that.", "BN's bare levels, and so the dipole, are those of its partly filled plane, and may be far from a real surface's. So may the line-up, where the crystals hardly bond.", "The calculated cell of CsCuO differs in shape from its measured one by over 5%, so the fit and the strains may not be the real crystal's."]}, "run_times": ["structure search with the learned potential PET-MAD and D3 (176 atoms): 587 s on 16 vCPUs (Intel Xeon).", "r²SCAN+rVV10 potentials and edges of a bulk crystal in our DFT code, 2 runs (2 to 6 atoms): 5 s each on 16 vCPUs (AMD EPYC).", "HSE06 band edges of a bulk crystal in our DFT code, 2 runs (2 to 6 atoms): 6 to 8 s each on 16 vCPUs (AMD EPYC).", "r²SCAN+rVV10 relaxation of a slab in our DFT code, 5 runs (48 to 176 atoms): 105 to 699 s each on 16 vCPUs (Intel Xeon).", "r²SCAN+rVV10 single point of a slab in our DFT code, 5 runs (48 to 176 atoms): 27 to 243 s each on 16 vCPUs (Intel Xeon)."]}